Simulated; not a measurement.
{"formula": "Zr6AgIn", "space_group": "Pm-3", "property": "orbital make-up of the electronic states", "method": {"name": "r²SCAN, with Löwdin's projections of the states", "program": "our DFT code", "known_error": "In our tests on 61 crystals, our DFT code and VASP agreed within 0.05 eV on a centre and 1 point on a share nine times in ten, but another choice of orbitals often changes a share by 10 to 60% of itself, and typically moves a centre by 0.1 eV, or by 0.3 for an early metal's d and 0.7 for a metal's p."}, "notes": ["Our DFT code projects the states on free atoms' orbitals, made orthogonal by Löwdin's method, and our own script averages over energy, so counts and shares are approximate.", "A shell's centre is the mean energy of the middle 80% of its filled states, over all its element's atoms, and its marks are the means around their 10% and 90% points. Its count includes its share of the bonds, so a formally empty shell has one too.", "Energies are from the Fermi level, and states are counted down to −12 eV, or −17 for Zr 4d, In 5s and In 5p. A shell may have gaps between its marks, so its centre is a mean and needn't be a level. Weight in a distant band can pull a mark far out, and the centre too.", "Densities of states are of both spins, and are converged to about 5%, except beside narrow peaks and in dips. Those at the Fermi level are averaged over about 0.1 eV, so beside a steep edge they take in its tail.", "The rest of the states lies in shells that aren't named, such as most elements' outer s, or in no orbital, as between the atoms. Most metals' empty p shells aren't projected on, so their neighbours' counts and shares take in part of that weight.", "These states are calculated without spin–orbit coupling, which would split In 5p."], "structure": {"cell": {"a": 5.588}, "sites": [["Zr", "6f", 0.247, 0, 0.5], ["Ag", "1a", 0, 0, 0], ["In", "1b", 0.5, 0.5, 0.5]], "relaxed_in": "r²SCAN", "starting_structure": "a calculated one from the Alexandria database"}, "values": {"filled_shells": {"Zr 4d": {"electrons_per_atom": 3.1, "centre_eV": -1.2, "lower_mark_eV": -3.4, "upper_mark_eV": -0.2}, "Ag 4d": {"electrons_per_atom": 9.6, "centre_eV": -5.02, "lower_mark_eV": -5.1, "upper_mark_eV": -4.7}, "In 5s": {"electrons_per_atom": 1.1, "centre_eV": -6.22, "lower_mark_eV": -6.8, "upper_mark_eV": -3.7}, "In 5p": {"electrons_per_atom": 2.5, "centre_eV": -2.2, "lower_mark_eV": -3.6, "upper_mark_eV": -0.7}}, "states_at_the_fermi_level_per_eV_per_atom": 0.94, "mean_states_per_eV_per_atom_in_ranges_from_the_fermi_level": {"−1.5 to 0 eV": 1.23, "−0.3 to 0 eV": 1.26, "0 to 0.3 eV": 0.48, "0 to 1.5 eV": 0.99}, "shares_at_the_fermi_level_percent": {"Zr 4d": 86, "In 5p": 2, "Ag 4d": 1, "the rest": 10}, "states_at_the_fermi_level_per_eV_per_atom_of_its_element": {"Zr 4d": 1.07, "Ag 4d": 0.065, "In 5s": 0.03, "In 5p": 0.17}}, "ground_state": {"method": "r²SCAN", "program": "our DFT code", "energy_above_hull_meV_per_atom": 31, "magnetic_order": "none"}, "notes_on_the_results": {"notes": ["Within 1.5 eV of the Fermi level the density of states, per eV and atom and averaged over about 0.1 eV, is highest (1.72) at +0.70 eV. It stays above half of that from +0.48 to +1.28 eV. Within 1.5 eV of the Fermi level it is lowest (0.31) at the upper end of that range."]}, "run_times": {"this_property": ["Our DFT code, r²SCAN single point with density of states (8 atoms, 7×7×7 k-mesh, 12×12×12 k-mesh for the density of states): 45 s on 4 vCPUs (AMD EPYC)."]}}